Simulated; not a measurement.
{"formula": "Ge8Te7Se", "space_group": "R3m", "property": "surface energy and band edges", "of": {"face": "(1 0 -1 4)", "terminations": ["half a plane of Te, with 4 Ge at 0.30 Å beneath it as cut", "half a plane of Te, with 4 Ge at 1.90 Å beneath it as cut"]}, "method": {"name": "r²SCAN+rVV10 on a slab", "program": "dft"}, "notes": ["The cut leaves half of one plane on each side, and a face that ends in a whole plane can have very different values.", "The cut breaks 16.1 Ge–Te (2.80 to 3.22 Å) bonds per nm², besides 2.0 Ge–Se (3.30 Å) and 2.0 Ge–Te (3.33 Å) contacts, for the two new faces together.", "The slab's two sides differ, so its energy and stress are their means, and any pair of numbers is in the order of the terminations.", "The slab is bare and stoichiometric. A learned potential (PET-OMat) chose its cut.", "The values leave out spin–orbit coupling."], "caution": "Some of these results are doubtful; see the notes after them.", "structure": {"cell": {"a": 8.284, "c": 21.624}, "sites": [["Ge", "3a", 0, 0, 0], ["Ge", "3a", 0, 0, 0.4993], ["Ge", "9b", 0.1585, 0.8415, 0.8318], ["Ge", "9b", 0.1654, 0.8346, 0.334], ["Te", "3a", 0, 0, 0.2663], ["Te", "9b", 0.1665, 0.8335, 0.0991], ["Te", "9b", 0.1666, 0.8334, 0.5991], ["Se", "3a", 0, 0, 0.7716]], "relaxed_in": "r²SCAN+rVV10", "starting_structure": "an ordered model of a disordered alloy, made by putting other elements into a structure from the Materials Project or the Crystallography Open Database and relaxing it with the learned potential PET-OMat", "slab": {"atoms": 80, "thickness_A": 21.6, "surface_cell": {"a": 8.28, "b": 11.98, "gamma": 90.0}}}, "values": {"mean_surface_energy_J_per_m2": null, "ionisation_energy_eV": null, "electron_affinity_eV": null}, "ground_state": {"method": "r²SCAN+rVV10", "program": "dft", "energy_above_hull_meV_per_atom": 37, "magnetic_order": "none"}, "notes_on_the_results": {"notes": ["As cut, the slab has an electric field inside, from a polar cut or from charge that passes between its sides, and it wasn't relaxed. Another termination of this face needn't have one. Such a field tilts a slab's levels, and makes its energy depend on its thickness. So its figures are unreliable, and none is given as a value.", "The remaining notes are on the crystal's structure and ground state.", "In r²SCAN+rVV10, a gap as narrow as this crystal's is often half the real one, or less."], "on_the_method": {"known_error": "None applies, since it gives no value."}}, "run_times": {"this_property": ["The learned potential PET-OMat, first guess at the structure, which DFT may not use (16 atoms): 11 s on 4 vCPUs (Intel Xeon).", "The learned potential PET-OMat, screening and relaxations of candidate slabs, 6 runs (at most 128 atoms): from 51 s (1 face) to 4.7 min (12 faces) on 16 vCPUs, summing to 10 min.", "r²SCAN+rVV10 single point, 27 runs: from 20 s (48 atoms, 4 k-points, cell with vacuum) to 6.2 min (80 atoms, 35 k-points, cell with vacuum) on 16 vCPUs (AMD EPYC), summing to 39 min.", "r²SCAN+rVV10 single point, 7 runs (16 atoms): from 35 s (80 k-points) to 3.5 min (441 k-points) on 4 vCPUs, summing to 9.7 min.", "r²SCAN+rVV10 relaxation in a fixed cell, 3 runs (6 k-points, cell with vacuum): from 55 s (48 atoms, 5 steps) to 2.5 min (80 atoms, 6 steps) on 16 vCPUs (AMD EPYC), summing to 5.5 min.", "r²SCAN+rVV10 relaxation in a fixed cell (48 atoms, 6 k-points, cell with vacuum, 5 steps): 5 s on one H100 GPU.", "r²SCAN+rVV10 single point with band energies, 2 runs (80 atoms, 12 k-points, bands at 17 k-points, cell with vacuum): 4.4 to 4.5 min each on 16 vCPUs (AMD EPYC).", "r²SCAN+rVV10 single point with band energies, 2 runs (16 atoms, bands at 1 k-point): 18 s (50 k-points) and 22 s (4×4×4 k-mesh) on 4 vCPUs (AMD EPYC).", "HSE06 single point with band energies (16 atoms, 50 k-points, bands at 3 k-points): 1.8 min on 16 vCPUs (AMD EPYC).", "HSE06 single point, 2 runs (48 atoms, 4 k-points, cell with vacuum): 31 to 33 min each on 32 vCPUs (AMD EPYC).", "Together these used 52 vCPU-hours and 5 s of an H100.", "These runs were for 12 cuts of its faces together."]}}